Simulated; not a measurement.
{"formula": "PtAsSe4", "space_group": "C2/m", "property": "relaxed structure and formation energy", "method": {"name": "r²SCAN+rVV10", "program": "dft", "known_error": "On layered crystals in our tests, it missed measured formation enthalpies by 0.08 eV per atom and volumes by 1.9% on average. Its competing phases and elements may have used any of our builds. Put on one zero, their energies agreed within 0.13 meV per atom in nine of ten, but about one magnetic run in fifty ended in another state."}, "notes": ["A learned potential took the relaxation's first steps, and DFT finished it. No distortion of lower symmetry was looked for, except any that an order of spins or orbitals brings, so the crystal may be unstable against one.", "The values with spin–orbit coupling rest on a further run, with no atom moved. All the others leave it out.", "The hull is built from a list of measured and predicted phases of these elements, in the same method. Most of those were relaxed by a learned potential and then loosely by DFT, which in a few left the potential's cell as it was.", "In our tests the cohesive energies of 22 transition metals missed by 0.4 eV per atom on average, and a compound carries its elements' errors in proportion.", "The states at the Fermi level are averaged over about 0.1 eV.", "A label such as Se1 counts that element's sites, in the structure's order.", "The formation energy is relative to fcc Pt, grey As and trigonal Se.", "Our list of phases has no other structure of this formula, so none was compared."], "values": {"formation_energy_eV_per_atom": -0.23, "energy_above_hull_meV_per_atom": 48, "cohesive_energy_eV_per_atom": 3.56, "band_gap_eV": 0.0, "states_at_fermi_level_per_eV_per_atom": 0.43, "unenhanced_sommerfeld_coefficient_mJ_per_K2_per_mol_of_atoms": 1.01, "density_g_per_cm3": 7.31, "volume_Å3_per_atom": 22.18, "magnetic_order": "none", "formation_energy_with_spin_orbit_eV_per_atom": -0.227, "band_gap_with_spin_orbit_eV": 0.0, "states_at_fermi_level_with_spin_orbit_per_eV_per_atom": 0.43, "dimensions_of_bonding": 2, "is_polar": false, "nearest_neighbours_Å": {"Pt–Se": 2.51, "As–Se": 2.6}, "neighbours": {"Pt": "6 Se (4 at 2.51 and 2 at 2.52 Å) [PtSe₆ octahedron]", "As": "6 Se (2 at 2.60 and 4 at 2.61 Å) [AsSe₆ octahedron, angles 87 to 93°]", "Se1": "1 Pt at 2.52 Å and 2 As at 2.61 Å", "Se2": "2 Pt at 2.51 Å and 1 As at 2.60 Å"}, "shortest_distances_of_other_pairs_Å": {"Pt–Pt": 3.64}, "lowest_mixture_of_other_formulas": [{"formula": "PtSe2", "space_group": "P-3m1", "share_of_atoms": 0.5, "formation_energy_eV_per_atom": -0.443, "structure_is_from": "the Materials Project"}, {"formula": "As2Se3", "space_group": "P2_1/c", "share_of_atoms": 0.417, "formation_energy_eV_per_atom": -0.137, "structure_is_from": "the Materials Project"}, {"formula": "Se", "share_of_atoms": 0.083}], "energy_above_that_mixture_meV_per_atom": 48}, "structure": {"cell": {"a": 13.074, "b": 3.637, "c": 6.346, "beta": 118.1}, "sites": [["Pt", "2a", 0, 0, 0], ["As", "2d", 0, 0.5, 0.5], ["Se", "4i", 0.1293, 0, 0.8052], ["Se", "4i", 0.3772, 0, 0.7237]], "relaxed_in": "r²SCAN+rVV10", "before_relaxation": {"source": "a calculated one from the Alexandria database", "space_group": "C2/m", "cell": {"a": 14.339, "b": 3.686, "c": 6.381, "beta": 116.02}, "sites": [["Pt", "2a", 0, 0, 0], ["As", "2d", 0, 0.5, 0.5], ["Se", "4i", 0.1162, 0, 0.7947], ["Se", "4i", 0.3893, 0, 0.7372]]}}, "notes_on_the_results": {"notes": ["Through its 6 Se, Pt shares edges with 2 Pt and 4 As. Through its 6 Se, As shares edges with 4 Pt and 2 As.", "The strongest bonds, judged by their lengths, form layers, and the shortest contact between those is Se–Se at 3.47 Å.", "No lower state came from starting with parallel spins."]}, "run_times": {"relaxation_and_ground_state": ["The learned potential PET-MAD, first guess at the structure, which DFT may not use (6 atoms): 13 s on 4 vCPUs (Intel Xeon).", "r²SCAN+rVV10 single point, 4 runs (6 atoms): from 6 s (240 k-points, light settings) to 12 s (240 k-points, spin-polarised, light settings) on 4 vCPUs (AMD EPYC), summing to 41 s.", "r²SCAN+rVV10 relaxation, 2 runs (6 atoms): 25 s (288 k-points, 13 steps) and 28 s (768 k-points, 7 steps) on 16 vCPUs (AMD EPYC).", "r²SCAN+rVV10 single point with band energies (6 atoms, 384 k-points, bands at 464 k-points): 12 s on 16 vCPUs (AMD EPYC).", "r²SCAN+rVV10 single point with density of states (6 atoms, 135 k-points, 1,080-point k-mesh for the density of states): 9 s on 16 vCPUs (AMD EPYC).", "r²SCAN+rVV10+SOC single point with density of states (6 atoms, 135 k-points, 1,080-point k-mesh for the density of states): 25 s on 16 vCPUs (AMD EPYC).", "Together these used 30 vCPU-minutes."]}}